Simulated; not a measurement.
{"subject": "Segregation of P in place of Si to the coincidence interface of tetragonal MoSi2(110) with TiN(001)", "series": ["Guests in place of Si at the coincidence interface of tetragonal MoSi2(110) with TiN(001), in which the guest changes", "P in place of Si at the interfaces of MoSi2 (C11b), in which the other material or the faces that meet changes"], "method": "Plane-wave PAW r²SCAN, at a cutoff of 510 eV, with no spin–orbit coupling, zero-point energy or entropy. The periodic cell has 204 sites and one guest for every 1.06 nm² of the interface, 9.0 Å from its images. Its size is fixed, and its second interface, whose atoms are held, is 13.7 Å away across the MoSi2. The learned potential PET-MAD proposed forms at the interface from 59 starts. r²SCAN relaxed 7 of those forms, mostly the likeliest to be lowest. The perfect crystal, in a cell of 81 sites, was searched likewise. Throughout, the perfect crystal included, the guest replaces one Si atom. It may prefer another sort of site, which isn't compared here. A guest beside a vacancy wasn't tried, and a large one may lie lower there. Nor was it tried on the sites of the TiN or inside that, where it may lie lower. Relaxations ran to 0.015 eV/Å, looser than the program's default, on 4 k-points with a Gaussian smearing of 0.25 eV. Each energy is a single point on 22 k-points, at a smearing of 0.15 eV, with a search for lower electronic states, extrapolated to no smearing. In those the program solves a few k-points and interpolates to the rest, which isn't its default, and the search's trials take a coarser mesh. The other cells' meshes are about as dense. The other methods are such single points on r²SCAN's lowest structures, scaled to their own volume of MoSi2: PBEsol (480 eV, lengths × 0.9978) and RPBE (480 eV, lengths × 1.0101). Neighbours are an element's atoms up to 1.25 times as far as its nearest. A segregation energy is a form's energy less that of the guest's lowest form in the perfect crystal, so a negative one means that the interface binds it. The perfect crystal's lowest form was also relaxed in r²SCAN in a cell of 432 sites. That changes its lowest energy by -0.05 eV in r²SCAN, -0.05 eV in PBEsol and -0.05 eV in RPBE, and the segregation energies count from there. Whether the guest would dissolve or precipitate isn't tested.", "known_errors": "In our tests on 6 cases at interfaces, twice the area moved the lowest segregation energy by 0.04 eV on average (8% of the mean size, and at most 0.11 eV), and the change in the work of separation by 0.07 eV on average (8% of the mean size, and at most 0.18 eV). Harder searches on other potentials found a form over 0.05 eV lower, in the bulk or at the interface, in none of 20 random cases, and on the faces in 4 of 20. None of those tests had a compound wire or SiO2. In MoSi2 and WSi2 a defect's energy can converge slowly with the cell's size. So a weak binding's sign may differ at a lower coverage. ", "lab_check": "Too few measurements could be compared to pass or fail our segregation energies at interfaces. Against the only one, a loosely measured enthalpy at Al's interface with Al₂O₃, r²SCAN bound the guest too weakly, by 57% of the measured size.", "clean_interface": {"method": "r²SCAN", "surface_cells_of_wire_and_partner": [6, 12], "angle_between_their_shortest_lattice_vectors_deg": 1.7, "wire_strain_percent": 0, "partner_principal_strains_percent": [2.7, -3.8], "wire_thickness_A": 13.7, "partner_thickness_A": 9.2, "wire_atoms_in_a_full_layer": 18, "wire_atoms_added_at_the_interface": 0, "wires_outer_layers": [{"atoms": 18, "spacing_from_the_partners_first_layer_A": 2.57}], "pairs_across_the_interface": {"Mo-N": {"shortest_A": 2.45, "within_2.7_A": {"pairs_per_nm2": 3.8, "mean_A": 2.54}}, "Mo-Ti": {"shortest_A": 2.78, "within_3.77_A": {"pairs_per_nm2": 16.9, "mean_A": 3.21}}, "Si-N": {"shortest_A": 2.71}, "Si-Ti": {"shortest_A": 2.65, "within_3.25_A": {"pairs_per_nm2": 18.8, "mean_A": 2.9}}}, "work_of_separation_J_m2": 1.18, "work_of_parting_one_layer_within_the_wire_J_m2": 3.23, "found_by": "learned potentials' searches over translations and the number of the wire's formula units, with the lowest forms relaxed in r²SCAN. The orientation and termination were chosen, and the interface was kept sharp."}, "in_the_perfect_crystal": [{"form": "in place of Si", "r²SCAN": {"site_without_the_guest": {"neighbours": "9 Si at a mean 2.88 Å and 5 Mo at a mean 2.60 Å", "Voronoi_volume_A3": 13.4}, "guest_to_neighbours_A": {"Mo": [2.56, 2.56, 2.56, 2.56, 2.63], "Si": [2.59, 2.67, 2.67, 2.67, 2.67, 3.22, 3.22, 3.22, 3.22]}, "guest_Voronoi_volume_A3": 13.4, "largest_move_of_the_host_A": 0.05, "guest_Bader_charge_e": -0.76}}], "at_the_interface": [{"form": "in place of Si, 1.4 Å from the plane", "such_places_per_nm2": 1.88, "r²SCAN": {"site_without_the_guest": {"neighbours": "4 Mo at a mean 2.55 Å, 5 Si at a mean 2.69 Å, 1 Ti at a mean 2.65 Å and 4 N at a mean 3.44 Å", "Voronoi_volume_A3": 13.7}, "guest_to_neighbours_A": {"Mo": [2.48, 2.5, 2.56, 2.6], "Ti": [2.52], "Si": [2.56, 2.59, 2.6, 2.8, 3.13], "N": [3.27, 3.27, 3.37, 3.63]}, "guest_Voronoi_volume_A3": 13.6, "largest_move_of_the_host_A": 0.06, "guest_Bader_charge_e": -0.93, "segregation_energy_eV": -0.66}}, {"form": "in place of Si, 1.2 Å from the plane (the roomiest site)", "such_places_per_nm2": 1.88, "r²SCAN": {"site_without_the_guest": {"neighbours": "5 Si at a mean 2.73 Å, 4 Mo at a mean 2.64 Å, 2 Ti at a mean 2.93 Å and 3 N at a mean 3.30 Å", "Voronoi_volume_A3": 14.2}, "guest_to_neighbours_A": {"Ti": [2.44], "Mo": [2.47, 2.6, 2.66, 2.72], "Si": [2.54, 2.63, 2.65, 2.8, 3.13], "N": [2.99, 3.17]}, "guest_Voronoi_volume_A3": 13.7, "largest_move_of_the_host_A": 0.36, "guest_Bader_charge_e": -0.89, "segregation_energy_eV": -0.55}}, {"form": "in place of Si, 1.3 Å from the plane", "such_places_per_nm2": 1.88, "r²SCAN": {"site_without_the_guest": {"neighbours": "4 Mo at a mean 2.58 Å, 6 Si at a mean 2.80 Å, 1 N at a mean 2.74 Å and 3 Ti at a mean 3.19 Å", "Voronoi_volume_A3": 13.9}, "guest_to_neighbours_A": {"Mo": [2.48, 2.52, 2.59, 2.63], "Si": [2.59, 2.59, 2.64, 2.81, 3.12, 3.21], "Ti": [2.6], "N": [2.81]}, "guest_Voronoi_volume_A3": 13.7, "largest_move_of_the_host_A": 0.17, "guest_Bader_charge_e": -0.81, "segregation_energy_eV": -0.41}}, {"form": "in place of Si, 1.3 Å from the plane", "such_places_per_nm2": 1.88, "r²SCAN": {"site_without_the_guest": {"neighbours": "6 Si at a mean 2.78 Å, 4 Mo at a mean 2.59 Å, 2 Ti at a mean 3.02 Å and 2 N at a mean 3.12 Å", "Voronoi_volume_A3": 14.0}, "guest_to_neighbours_A": {"Mo": [2.49, 2.57, 2.58, 2.59], "Si": [2.59, 2.61, 2.63, 2.77, 3.15, 3.17], "Ti": [2.79, 3.22], "N": [2.92, 3.31]}, "guest_Voronoi_volume_A3": 14.0, "largest_move_of_the_host_A": 0.07, "guest_Bader_charge_e": -0.82, "segregation_energy_eV": -0.37}}, {"form": "in place of Si, 1.3 Å from the plane", "such_places_per_nm2": 1.88, "r²SCAN": {"site_without_the_guest": {"neighbours": "4 Si at a mean 2.62 Å, 4 Mo at a mean 2.61 Å, 2 Ti at a mean 2.79 Å and 2 N at a mean 3.02 Å", "Voronoi_volume_A3": 13.6}, "guest_to_neighbours_A": {"Si": [2.5, 2.59, 2.67, 2.84], "Ti": [2.53, 2.94], "Mo": [2.55, 2.55, 2.61, 2.69], "N": [2.92, 3.1]}, "guest_Voronoi_volume_A3": 13.6, "largest_move_of_the_host_A": 0.14, "guest_Bader_charge_e": -0.87, "segregation_energy_eV": -0.36}}, {"form": "in place of Si, 1.2 Å from the plane", "such_places_per_nm2": 1.88, "r²SCAN": {"site_without_the_guest": {"neighbours": "4 Si at a mean 2.59 Å, 4 Mo at a mean 2.66 Å, 1 N at a mean 2.71 Å and 3 Ti at a mean 3.23 Å", "Voronoi_volume_A3": 14.2}, "guest_to_neighbours_A": {"Mo": [2.56, 2.56, 2.58, 2.68], "Si": [2.59, 2.61, 2.62, 2.69, 3.21, 3.23], "Ti": [2.84, 3.36], "N": [2.85, 3.44]}, "guest_Voronoi_volume_A3": 14.3, "largest_move_of_the_host_A": 0.28, "guest_Bader_charge_e": -0.78, "segregation_energy_eV": -0.23}}, {"form": "in place of Si, 3.5 Å from the plane (the tightest site)", "such_places_per_nm2": 1.88, "r²SCAN": {"site_without_the_guest": {"neighbours": "5 Mo at a mean 2.59 Å and 8 Si at a mean 2.81 Å", "Voronoi_volume_A3": 13.2}, "guest_to_neighbours_A": {"Mo": [2.43, 2.54, 2.54, 2.62, 2.64], "Si": [2.62, 2.64, 2.64, 2.65, 2.69, 3.1, 3.17, 3.23]}, "guest_Voronoi_volume_A3": 13.2, "largest_move_of_the_host_A": 0.07, "guest_Bader_charge_e": -0.74, "segregation_energy_eV": -0.15}}], "lowest_form": {"segregation_energy_eV": {"r²SCAN": -0.66, "PBEsol": -0.56, "RPBE": -0.61}, "agreement": "The methods agree on the sign. In r²SCAN, PBEsol and RPBE the interface binds the guest. They span 0.10 eV, or 15% of the largest."}, "cohesion": {"method": "The cell is parted between its two materials by 13 Å of vacuum, with a dipole correction, and relaxed. The change in the work of separation is the guest's energy on the faces less that in its lowest form at the interface (Rice and Wang's measure), so a positive one strengthens it and a negative one embrittles it. This is ideal brittle parting, with no plasticity, and it matters only as far as the guest gathers there. r²SCAN relaxed 4 of the potential's forms on the faces. The two materials stay joined at the cell's second interface.", "lab_check": "This sort missed its lab check, of the sign of a guest's effect on adhesion. With the guest in the lowest form that counted on either face, r²SCAN (in some cases r²SCAN+rVV10) had the right sign in 12 of 13 cases where it lowers a measured adhesion, and in 6 of 11 where it raises one (3 of 11 before we found values on oxides' faces unsound, and stopped counting them). With the guest kept on the wire's face those were 9 of 13 and 9 of 11. Most of the measurements are loose, and a bare face can be far more reactive than a real one.", "with_the_guest_on_the_face_of_the_wire": {"form": "in place of Si, in the outermost plane of the face of MoSi2", "r²SCAN": {"site_without_the_guest": {"neighbours": "4 Si at a mean 2.61 Å and 4 Mo at a mean 2.61 Å"}, "guest_to_neighbours_A": {"Mo": [2.51, 2.52, 2.56, 2.64], "Si": [2.56, 2.65, 2.72, 2.76, 3.18, 3.2]}, "largest_move_of_the_host_A": 0.1, "guest_Bader_charge_e": -0.74, "change_in_work_function_eV": 0.04, "segregation_energy_eV": -0.39}, "change_in_work_of_separation_eV_per_guest": {"r²SCAN": 0.27, "PBEsol": 0.2, "RPBE": 0.18}, "at_this_coverage": {"r²SCAN": {"J_m2": 0.04, "percent_of_the_clean_work": 3.5}}, "agreement": "The methods agree on the sign. In r²SCAN, PBEsol and RPBE it raises the work of separation of the interface. They span 0.09 eV, or 33% of the largest."}, "with_the_guest_on_the_face_of_the_other_material": {"form": "1.5 Å beyond the outermost plane of the face of TiN, with one Si site left empty on the other face", "r²SCAN": {"site_without_the_guest": {"neighbours": "4 Si at a mean 2.61 Å and 4 Mo at a mean 2.61 Å"}, "guest_to_neighbours_A": {"N": [1.76]}, "largest_move_of_the_host_A": 0.17, "guest_Bader_charge_e": -0.14, "change_in_work_function_eV": 0.53, "segregation_energy_eV": 0.84}, "change_in_work_of_separation_eV_per_guest": {"r²SCAN": 1.51, "PBEsol": 2.04, "RPBE": 1.58}, "at_this_coverage": {"r²SCAN": {"J_m2": 0.23, "percent_of_the_clean_work": 19.3}}, "agreement": "The methods agree on the sign. In r²SCAN, PBEsol and RPBE it raises the work of this parting, which isn't the easiest. They span 0.53 eV, or 26% of the largest."}}, "structure": {"about": "The lowest form at the interface, relaxed in r²SCAN, in Å, from the guest outwards. The interface is normal to z.", "cell": [[9.035, 0.0, 0.0], [-2.291, 11.755, 0.0], [0.0, 0.0, 22.87]], "atoms": "P 0.00 0.00 0.00; Mo 0.02 2.48 -0.07; Mo 1.15 0.52 -2.16; Ti 0.28 0.20 2.49; Mo -2.14 -1.40 0.13; Si -2.24 1.24 0.00; Si -1.12 -0.76 -2.21; Mo 2.21 -1.36 0.13; Si 2.26 1.30 0.03; Si 0.08 -2.80 -0.06; Si -1.12 1.90 -2.22; Si 1.19 -2.04 -2.20; N 1.63 -1.34 2.50; N -1.55 -1.44 2.49; N -1.28 1.51 2.73; N 1.78 1.59 2.73; Ti -2.94 0.07 2.54; Ti -0.22 -2.99 2.52; Ti 3.24 0.15 2.35; Si 1.15 3.18 -2.16; Mo -3.37 0.54 -2.17; Si 3.40 -0.74 -2.16; Ti 0.35 3.12 2.64; Mo -1.10 -3.33 -2.21; Si -4.43 -0.15 0.08; Si 0.04 -0.08 -4.46; Si 3.43 1.88 -2.16; Si -3.33 -2.05 -2.16; Si -2.25 3.89 0.13; Si 2.30 3.86 0.16; Si -2.14 -4.06 0.04; Si 2.30 -4.01 0.02; N 0.13 0.06 4.74; Ti -2.67 2.99 2.63; Ti 3.02 -2.85 2.53; Ti -3.17 -2.93 2.34; Si 0.03 5.07 0.13; Mo 0.03 2.51 -4.44; Si -3.39 3.17 -2.12; Mo -1.11 4.48 -2.18; Ti -1.47 -1.39 4.71; Mo -4.50 2.46 0.11; Si -2.25 1.21 -4.46; Ti 1.54 -1.39 4.70; Si 2.27 1.21 -4.45; Ti -1.26 1.52 4.76; Mo -2.23 -1.39 -4.45; Mo 2.30 -1.39 -4.44; Si 4.50 -2.63 0.08; Si 0.03 -2.71 -4.46; Mo 3.44 -3.33 -2.17; N 1.36 -4.29 2.74; Ti 3.31 3.04 2.75; Ti 1.71 1.51 4.77; N -4.28 1.64 2.63; Mo 0.06 -5.31 -0.07; Si 1.18 -4.68 -2.21; N -1.11 4.49 2.80; N -1.71 -4.37 2.73; N 4.56 -1.39 2.74; N -0.06 -2.84 4.74; N -2.88 0.07 4.74; N 1.88 4.48 2.76; N 0.31 3.00 4.76; N 3.15 0.07 4.74; Mo 3.41 4.48 -2.16; Si -3.36 -4.67 -2.16; N -2.69 3.00 4.76; Si -2.23 3.84 -4.43; N 2.95 -2.85 4.74; Si 1.17 5.80 -2.11; Si 2.29 3.84 -4.43; Si -4.48 -0.09 -4.45; N -3.08 -2.86 4.75; Si -2.21 -4.00 -4.45; Si 2.32 -4.00 -4.45; N 3.32 3.02 4.78; Ti 1.34 -4.31 4.76; Ti -4.29 1.53 4.80; Ti -1.64 -4.29 4.77; Ti -1.11 4.49 4.78; N -4.10 4.49 2.76; Ti 4.55 -1.39 4.72; N 4.36 -4.42 2.62; Si 0.01 5.13 -4.42; Mo -4.50 2.52 -4.42; Si -4.51 5.12 0.16; Mo 1.16 0.55 -6.70; Si -1.11 -0.75 -6.71; Ti 1.88 4.48 4.82; Ti 2.74 -5.77 2.61; Si 4.55 -2.70 -4.45; Ti -2.57 5.86 2.64; Mo 0.04 -5.31 -4.44; Ti 0.14 0.05 6.95; Mo 4.58 -5.23 0.11; Si -3.37 5.78 -2.17; Si -1.10 1.88 -6.71; Si 1.18 -2.04 -6.71; Ti -3.24 -5.82 2.75; N -1.28 1.52 6.95; N -1.47 -1.39 6.95; N 1.54 -1.40 6.95; N 1.73 1.53 6.93; Ti -2.88 0.06 6.91; N -0.24 -5.78 4.76; Si 1.14 3.17 -6.70; Ti -0.06 -2.83 6.94; Mo -3.36 0.56 -6.71; Ti 0.29 3.02 6.92; Si 3.41 -0.74 -6.71; Mo -1.10 -3.34 -6.71; Ti 3.13 0.03 6.92; Ti -4.10 4.49 4.82; Si 3.42 1.87 -6.71; Si -3.35 -2.05 -6.71; Ti 4.36 -4.32 4.80; N 2.77 -5.78 4.76; Ti -2.66 3.02 6.93; Ti 2.95 -2.84 6.92; Ti -3.06 -2.82 6.93; Mo -1.11 4.48 -6.68; Si -4.51 5.13 -4.43; Si -3.39 3.17 -6.70; N -3.25 -5.80 4.78; Ti 3.33 3.01 6.87; Mo 3.43 -3.34 -6.71; Si 1.17 -4.67 -6.71; Mo 4.56 -5.31 -4.43; N -4.29 1.54 6.92; N 1.35 -4.31 6.95; N -1.11 4.49 6.93; N -1.66 -4.32 6.93; N 4.55 -1.39 6.92; N 1.89 4.49 6.93; Mo 3.41 4.48 -6.69; Si -3.35 -4.66 -6.71; Si 1.16 5.80 -6.69; Si 0.04 -0.06 -8.96; Ti -0.22 -5.81 6.92; N 0.21 0.11 9.14; N -4.12 4.48 6.93; N 4.36 -4.32 6.92; Mo 0.02 2.50 -8.93; Ti -1.24 1.50 9.07; Ti 1.79 1.62 9.05; Si 0.03 -2.72 -8.96; Mo -2.24 -1.41 -8.99; Si -2.26 1.21 -9.01; Si 2.27 1.23 -9.01; Mo 2.30 -1.38 -8.99; N 0.30 3.02 8.92; Ti 2.73 -5.81 6.93; Ti 1.69 -1.29 9.21; Ti -1.62 -1.50 9.21; Si -3.36 5.79 -6.70; N 3.19 0.10 8.93; Ti -3.26 -5.79 6.87; N -0.14 -2.89 9.14; N -2.91 0.12 9.15; N -2.67 3.02 8.96; N -3.12 -2.89 8.93; Si -2.26 3.83 -8.92; N 3.31 3.03 8.95; Si 2.28 3.83 -8.97; N 2.98 -2.91 9.15; Si -4.47 -0.08 -9.02; Si -2.20 -4.02 -9.01; Ti -4.34 1.57 9.00; Ti 1.31 -4.29 9.07; Si 2.33 -3.99 -9.01; Ti -1.72 -4.41 9.05; Ti 1.92 4.50 9.00; Si 0.03 5.13 -8.92; Mo -4.50 2.50 -8.96; Ti -1.11 4.48 9.27; Mo 0.04 -5.28 -8.93; Si 4.54 -2.70 -9.02; Ti 4.55 -1.39 9.40; N -0.24 -5.80 8.92; Ti -4.14 4.47 9.00; Ti 4.40 -4.35 9.00; N 2.74 -5.81 8.96; N -3.24 -5.82 8.95; Si -1.09 -0.77 -11.11; Si -4.51 5.13 -8.97; Mo 1.08 0.57 -11.24; Si 1.16 -2.02 -11.11; Mo 4.57 -5.28 -8.95; Si -1.13 1.99 -11.18; Si 1.13 3.21 -11.23; Si 3.34 -0.65 -11.26; Mo -1.01 -3.36 -11.24; Mo -3.32 0.52 -11.33; Si -3.27 -2.14 -11.26; Mo -1.11 4.48 -10.99; Si 3.42 1.91 -11.30; Si -3.40 3.19 -11.25; Si 1.20 -4.78 -11.18; Mo 3.39 -3.31 -11.33; Mo 3.41 4.48 -11.08; Si -3.35 -4.70 -11.30; Si 1.17 5.78 -11.25; Si -3.35 5.76 -11.23"}, "run_times": ["relaxations with the learned potential PET-MAD, which propose the guest's sites, 3 runs (81 to 204 atoms): 51 to 300 s each on 16 vCPUs (AMD EPYC, Intel Xeon).", "r²SCAN relaxation, 12 runs (81 to 204 atoms): 46 to 1,396 s each on 8 vCPUs (AMD EPYC, AMD EPYC 9755, Intel Xeon, Intel Xeon Platinum 8488C).", "r²SCAN single point, with a search for lower electronic states, in the DFT code, 4 runs (81 atoms): 222 to 1,139 s each on 8 vCPUs (AMD EPYC, Intel Xeon).", "PBEsol stresses of the perfect crystal, for its lattice, in the DFT code (3 atoms): 20 s on 16 vCPUs (AMD EPYC).", "PBEsol single point, with a search for lower electronic states, in the DFT code, 4 runs (81 atoms): 78 to 692 s each on 8 vCPUs (AMD EPYC, Intel Xeon).", "RPBE stresses of the perfect crystal, for its lattice, in the DFT code (3 atoms): 19 s on 16 vCPUs (AMD EPYC).", "RPBE single point, with a search for lower electronic states, in the DFT code, 4 runs (81 atoms): 88 to 306 s each on 8 vCPUs (AMD EPYC, Intel Xeon).", "r²SCAN single point, with a search for lower electronic states, in the DFT code, 8 runs (204 atoms): 884 to 1,646 s each on 16 vCPUs (AMD EPYC, AMD EPYC 9755, Intel Xeon, Intel Xeon 6975P-C).", "PBEsol single point, with a search for lower electronic states, in the DFT code, 5 runs (204 to 432 atoms): 20 to 40 s each on one H100.", "PBEsol single point, with a search for lower electronic states, in the DFT code, 2 runs (204 atoms): 29 to 38 s each on one H200.", "RPBE single point, with a search for lower electronic states, in the DFT code, 5 runs (204 to 432 atoms): 21 to 40 s each on one H100.", "RPBE single point, with a search for lower electronic states, in the DFT code, 2 runs (204 atoms): 25 to 37 s each on one H200.", "r²SCAN relaxation (204 atoms): 15 s on one H200.", "r²SCAN relaxation, 6 runs (204 to 432 atoms): 14 to 19 s each on one H100.", "r²SCAN single point, with a search for lower electronic states, in the DFT code (204 atoms): 80 s on one H200.", "r²SCAN single point, with a search for lower electronic states, in the DFT code, 5 runs (204 to 432 atoms): 49 to 104 s each on one H100.", "rev-vdW-DF2 stresses of the perfect crystal, for its lattice, in the DFT code (3 atoms): 36 s on 16 vCPUs (Intel Xeon).", "rev-vdW-DF2 single point, with a search for lower electronic states, in the DFT code, 2 runs (81 atoms): 104 to 112 s each on 8 vCPUs (AMD EPYC).", "rev-vdW-DF2 single point, with a search for lower electronic states, in the DFT code, 2 runs (432 atoms): 22 to 34 s each on one H100."]}